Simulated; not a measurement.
{"formula": "Cs2ZnSn3Se8", "space_group": "P2_12_12_1", "property": "relaxed structure and ground state", "method": {"name": "HSEsol", "program": "dft", "in_general": "The crystal is relaxed with density functional theory in a plane-wave PAW code, using HSEsol, a hybrid of PBEsol with a quarter of exact exchange at short range, with spin. DFT starts from a learned potential's guess (PET-MAD or PET-OMat) where that lies near the starting structure, and from the starting structure too where the guess goes far. A few collinear magnetic orders are tried wherever a moment survives, and the relaxation keeps the starting symmetry unless such an order lowers it. All this is at 0 K, for perfectly ordered crystals, without zero-point energy, spin–orbit coupling, a Hubbard U or long-range dispersion forces. Here r²SCAN relaxes each crystal first and searches its magnetic orders. HSEsol then relaxes it again on a coarser k-mesh, and its energy is corrected to the usual mesh by the change that r²SCAN shows between the two. In HSE06, where we tested it, that leaves an error of about 2 meV per atom in an insulator, and up to 20 in a metal. Where both functionals give a crystal no moments and a gap of over 0.15 eV, and r²SCAN shows that the coarser mesh displaces its structure, that is corrected in the same way."}, "values": {"volume_Å3_per_atom": 32.84, "density_g_per_cm3": 4.76, "formation_energy_eV_per_atom": -0.771, "magnetic_order": "none"}, "structure": {"cell": {"a": 7.811, "b": 12.812, "c": 18.379}, "sites": [["Cs", "4a", 0.2121, 0.1904, 0.1607], ["Cs", "4a", 0.2523, 0.1283, 0.553], ["Zn", "4a", 0.0163, 1.0023, 0.3468], ["Sn", "4a", 0.005, 0.4869, 0.6487], ["Sn", "4a", 0.22, 0.4329, 0.9853], ["Sn", "4a", 0.2429, 0.4505, 0.3187], ["Se", "4a", 0.0054, 0.1151, 0.9588], ["Se", "4a", 0.0076, 0.1162, 0.7449], ["Se", "4a", 0.0352, 0.8998, 0.2333], ["Se", "4a", 0.0407, 0.8796, 0.4492], ["Se", "4a", 0.2303, 0.6199, 0.1539], ["Se", "4a", 0.2239, 0.359, 0.8563], ["Se", "4a", 0.2335, 0.6245, 0.948], ["Se", "4a", 0.2513, 0.1301, 0.3532]], "relaxed_in": "HSEsol", "starting_structure": "a measured one from the Crystallography Open Database", "before_relaxation": {"space_group": "P2_12_12_1", "cell": {"a": 7.815, "b": 12.653, "c": 18.375}, "sites": [["Cs", "4a", 0.2308, 0.1818, 0.1561], ["Cs", "4a", 0.2489, 0.1285, 0.5534], ["Zn", "4a", 0.015, 0.9987, 0.3469], ["Sn", "4a", 0.0018, 0.4866, 0.6508], ["Sn", "4a", 0.2285, 0.4298, 0.9851], ["Sn", "4a", 0.2385, 0.4483, 0.3186], ["Se", "4a", 0.0099, 0.1189, 0.9552], ["Se", "4a", 0.0125, 0.1146, 0.7405], ["Se", "4a", 0.0327, 0.8893, 0.2356], ["Se", "4a", 0.0377, 0.8777, 0.4527], ["Se", "4a", 0.2321, 0.62, 0.1561], ["Se", "4a", 0.2399, 0.357, 0.8555], ["Se", "4a", 0.2422, 0.6245, 0.9492], ["Se", "4a", 0.2482, 0.1313, 0.3517]]}}, "measured": ["Measured at an unlisted temperature: a = 7.815 Å, b = 12.653 Å and c = 18.375 Å (Morris et al., Chemistry of Materials, 2013; COD 4001812). The relaxed volume is 1.2% larger. In the measured cell, the relaxed fractional coordinates put every atom within 0.21 Å of its measured place. One Cs atom's nearest Cs in the measured crystal lies at 4.36 Å, and in the relaxed one those two lie 4.55 Å apart. Either the calculation or the measurement may be at fault, since published coordinates are often much less sure than the cell."], "notes_on_the_results": {"notes": ["Relaxed Cs₂ZnSn₃Se₈: space group P2_12_12_1, 56 atoms in the primitive cell, 32.84 Å³ per atom, 4.76 g/cm³", "Neighbours: Cs1 has 10 Se at 3.63 to 4.43 Å, 2 Zn at 4.38 and 4.45 Å and 2 Sn at 4.43 and 4.48 Å [1 more Se at 4.76 Å]. Cs2 has 9 Se at 3.67 to 4.06 Å. Zn has 4 Se (1 at 2.45, 2 at 2.46 and 1 at 2.47 Å) [ZnSe₄ tetrahedron, angles 100 to 117°]. Sn1, Sn2 and Sn3 have 4 Se at 2.46 to 2.57 Å [SnSe₄ tetrahedron, angles 96 to 118°]. Se1 and Se7 have 2 Sn at 2.53 to 2.57 Å (84 to 97° apart) and 3 Cs at 3.71 to 4.16 Å. Se2 and Se6 have 2 Sn at 2.52 to 2.57 Å (84 to 96° apart) and 2 Cs at 3.80 to 4.06 Å. Se3 and Se4 have 1 Sn at 2.46 Å, 1 Zn at 2.46 to 2.47 Å (Sn–Se–Zn 98°) and 3 Cs at 3.72 to 4.43 Å. Se5 has 1 Zn at 2.45 Å, 1 Sn at 2.48 Å (Zn–Se–Sn 108°) and 1 Cs at 3.72 Å. Se8 has 1 Zn at 2.46 Å, 1 Sn at 2.48 Å (Zn–Se–Sn 101°) and 2 Cs at 3.63 and 3.67 Å. The shortest Sn–Sn distance is 3.42 Å and Zn–Sn 3.70 Å.", "DFT ends in this structure both from the starting structure and from a learned potential's guess. Those two relaxations were in r²SCAN, from whose result HSEsol went on.", "Formation energy: −0.771 eV per atom, from bcc Cs (space group Im-3m), hcp Zn (space group P6_3/mmc), grey Sn (space group Fd-3m) and trigonal Se (space group P3_121).", "Magnetism: no moments.", "r²SCAN had relaxed the crystal to 34.32 Å³ per atom.", "Band gap (HSEsol): no result, since the search for the band edges couldn't be completed."]}, "run_times": {"this_calculation": ["The learned potential PET-MAD, first guess at the structure, which DFT may not use (56 atoms): 26 s on 4 vCPUs (AMD EPYC).", "r²SCAN single point, 5 runs (56 atoms): from 41 s (6 k-points, spin-polarised) to 69 s (24 k-points) on 16 vCPUs, summing to 5.0 min.", "r²SCAN single point, 2 runs (56 atoms, 2 k-points): 43 to 47 s each on 4 vCPUs (Intel Xeon).", "r²SCAN relaxation, 4 runs (56 atoms): from 26 s (2 k-points, 6 steps) to 3.2 min (24 k-points, 8 steps) on 16 vCPUs, summing to 5.4 min.", "HSEsol relaxation (56 atoms, 2 k-points, 12 steps): 59 min on 32 vCPUs (AMD EPYC).", "HSEsol single point (56 atoms, 2 k-points): 13 min on 32 vCPUs (Intel Xeon).", "r²SCAN single point with band energies, 3 runs (56 atoms, 6 k-points): from 51 s (bands at 8 k-points) to 93 s (bands at 27 k-points) on 16 vCPUs (AMD EPYC), summing to 3.3 min.", "HSEsol single point with band energies, unfinished (56 atoms, 4 k-points, bands at 2 k-points): 10 h on 32 vCPUs (AMD EPYC).", "Together these used 362 vCPU-hours."]}}